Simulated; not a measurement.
{"film": "NiSi2", "face": "NiSi₂(111)", "precursor": "Ni(dmap)2", "co_reactants": ["SiH2Cl2"], "abbreviations": {"Hdmap": "1-dimethylamino-2-propanol, C5H13NO", "dmap": "1-dimethylamino-2-propoxide, C5H12NO"}, "about": "A calculated cycle of thermal atomic layer deposition (ALD), in growth on one face of the film itself, so it says nothing of nucleation on another material. Its values are calculated, and use a measurement only where they say so. The precursor and the process may never have been tried, and volatility wasn't calculated. * marks an adsorbed species, (g) a gas and (s) a solid. Formulas show which atoms are joined, and no multiple bonds.", "caveat": "In rev-vdW-DF2's tests of this slab with Cl, CO and an adatom, a finer k-mesh than the energies' moved an energy of adsorption by up to 0.02 eV (2.5%), a wider cell (where the site was the same) by 0.009 eV (1.1%), and more held layers by 0.01 eV (1.2%), where the percentages are of those energies' mean size.", "series": ["Thermal ALD on NiSi₂(111) with SiH2Cl2, in which the metal's precursor changes", "Thermal ALD on NiSi₂(111) from Ni(dmap)2, in which the co-reactant changes", "Thermal ALD from Ni(dmap)2 and SiH2Cl2, in which the film or its face changes"], "conditions": "Ni(dmap)2 at 10 Pa for 2 s, then SiH2Cl2 at 100 Pa for 10 s, each followed by 5 s in vacuum.", "method": {"slab": "The slab was cut from the crystal at rev-vdW-DF2's lattice (a = 5.437 Å), and is 10.9 Å thick, with its lowest 50% of atoms held and Si outermost. In rev-vdW-DF2 it had the lowest surface energy of 18 endings of 9 low-index faces that aren't polar, each in its smallest cell, at chemical potentials midway between those of the film's equilibria with its two neighbouring solids.", "dft": "Plane-wave PAW DFT in our DFT code. Each adsorbed fragment and each step was calculated alone on a slab about 11 to 14 Å wide. Learned potentials proposed poses and paths, and rev-vdW-DF2 gave the structures and the adsorbates' harmonic vibrations. r²SCAN+rVV10, optB88-vdW and RPBE are single points on those. optB88-vdW is close kin to rev-vdW-DF2, so their agreement shows little. RPBE has no dispersion, and can leave a molecule unbound on those structures, which acts as a false barrier to its landing, so its kinetics means little for bulky precursors.", "network": "The steps were listed by rule: the loss of each ligand, the scissions of small fragments, chosen transfers of H and of ligands, and the ways to volatile products. A step outside that list may be faster. A metal complex or silane that any of our cycles doses is taken only in the pose in which it lands, even where a step makes it on the face. Some have a form that is lower by 0.2 to about 2 eV, so such a step can be far too slow. A larger ligand breaks down only by the one or two routes that a rough search with the learned potential PET-MAD found easiest, and takes H in one order. That choice matters: for one Ru precursor, adding other cycles' carbon fragments cut the growth 7 to 600 times, and the precursor's own deposition thousands of times.", "rates": "Harmonic transition-state theory, on the adsorbates' own modes less a saddle's lowest, with those under 50 cm⁻¹ raised to that, and ideal gases with their full entropy. There's no tunnelling, and equivalent paths count once. Diffusion and a molecule's landing in its adsorbed state are assumed to have no barrier. An atom joins or leaves a solid, with no barrier, as a bare adatom. On a flat face a lone one usually lies well above the solid, so the last ligand may leave more easily at a real step or island. A metal atom can also do so with one of the face's O, as at a kink, and in a further run with one halogen. Either can give etching, which may or may not be real. Where DFT's layers of a compound film's own elements, or of Al or Zn, gather into islands, atoms also pass straight between those and the solids, which can speed etching as well as growth, though a step's values are a lone adatom's. Other atoms first have to leave theirs.", "simulation": "Our own mean-field rate equations, with 15 sites a nm² and nothing fitted to measurements, ran from the clean face for up to 100 cycles. Residues can go on building up for thousands, so even a growth that isn't marked as still changing may later fall, or stop. By-products never return, one with a metal, Si or B but no C or H leaves no faster than its vapour pressure in that functional allows (where it isn't also a reactant, and the calculated solids and 100 Pa of O2 can make it up; RPBE's is often many powers of ten above the others', and can give false etching), and the face keeps its structure. In a cycle, residues stay on top and block the face, and a solid that their chemical potentials favour is only noted. The precursor was also run by itself, on the steps that all its cycles on this face share, and once more with its metal's carbides, nitrides, oxides and phosphides free to grow and one atomic layer of the film within reach. Any carbon of its own can also become graphite, with no barrier, in a third such run, and in no other. In those three its own O, and its N except on a nitride, are crowded as its other fragments are. No other solid has a surface of its own, so the model can miss the growth of an oxide that ends a real window. The cycles ended sooner only where they repeated exactly, or were very slow to integrate. Any others are marked as still changing if their deposit varied by over 5% plus 0.005 atoms a nm² in the last 30, unless they swing. A swing's mean can depend on the time steps. The metal and each calculated compound of the film's two elements can grow, with no barrier to nucleation or to mixing, though a bare metal atom reaches a compound only through its pure solid, and one atomic layer of the earlier film can react in each cycle, or in the whole of a reactant's run by itself. Many windows rest on that depth. Si or B that nothing takes up stays adsorbed, so its dose limits itself by assumption. Bare foreign adatoms that are under 1e-20 a site name no solid, unless the face also holds islands of them, or bare carbon chains.", "crowding": "A fragment's binding weakens as in DFT's layers of it, or of one with the same two or more atoms other than H, and steeply beyond the densest, which a small cell can make too sharp for a large ligand. Any other, and NH3, is raised by the layer's spreading pressure times its van der Waals footprint, and if it's volatile by at most its binding. Any attraction in DFT's layers is left out, unless single atoms gather into islands. A gas with a calculated vapour pressure counts as volatile above 1e-4 Pa, a sharp switch that can itself start or stop the growth. Only this cycle's own layers lend their curves, so another cycle on this face may crowd the same fragment differently. A molecule that may lie on top of the layer takes almost no room, so one that evaporates slowly can pile up past a layer. A metal complex's saddle is raised as its reactants are, and any other by the mean of its two sides. There are no hydrogen bonds between unlike species, so NH3 and H2O are hindered too much. In 5678 of our rev-vdW-DF2 calculations of a fragment or a saddle in a layer of another, made after this rule was chosen, the mean rise was 0.52 eV, and 0.80 eV by this rule, whose mean error was 0.50 eV (77% of the rises' mean size). 40% of those layers were of O, CO, Cl or F, and 75% on pure metals. A full layer can jam, since a step's products need their whole size in it, which can give a false lack of growth. Growth can be very sensitive to those sizes: making one residue 7% smaller cut one cycle's a hundredfold, and giving fragments that differ only in H their own sizes, in place of one, moved some onsets by over 200 K, in several functionals alike. The model also assumes that H crowds only H, that bare metal atoms crowd only each other, that a co-reactant's own O, N, halogen, Si, B, Al or Zn species crowd only each other (but for O beside a halide or oxide precursor), and that all the rest crowd each other. In DFT's layers those groups do crowd each other. The assumption stands in for a real layer's defects and for reactions on top of it, so the groups' amounts can add up to more than a real face holds. One further run has a single group. Where a layer was calculated in two cells, and its lone fragment binds more strongly in the wider one than in the narrower, that gain is left out, as is any smaller repulsion."}, "checks_against_measurements": ["This model missed our pass mark against published processes (70% of each outcome right, and temperatures within 50 K, better than guessing their median and 75% in order). So did an earlier version, whose cases guided its changes. It ran at its own doses, on flat faces, and is fitted to no case, but wasn't built blind to any. Growth counted, self-limited or not, at any temperature that the paper tried, unless one foreign solid stayed favoured. The figures are rev-vdW-DF2's. Its new cases are too few for a pass. Of 6 processes that grew the metal, it grew it in 3, but all of those are just old cases with one more dose. In 6 that grew an oxide or a nitride, it grew no metal, but nothing else either. For 7 precursors, its temperatures of decomposition were a mean 219 K from the published ones (42% of the absolute temperature; +162 K with its sign), or 120 K (23%; +40 K) if their carbon can become graphite, against 85 K for guessing their median. Many of the published ones are only upper bounds, and one is disputed. On the old cases, which are no test of the changes, it grew the metal in 19 of the 24 that did (RPBE in 4, and rev-vdW-DF2 in 2 if every adsorbate crowds every other), and wrongly in 3 of the 11 that didn't. It was off by 78 K (16%; +58 K) in 18 lowest reported temperatures of growth, against 47 K for guessing, and by 267 K (50%; +255 K) in 8 of decomposition, or 126 K (24%; +37 K) with graphite, against 86 K. Temperatures outside 50 to 650 °C count as those ends, and without graphite 9 of the 15 precursors didn't decompose below 650 °C. Most of the processes that grew the metal burn the ligands of Ru, Rh or Ir, and none confirms the model's growth from a chloride, or of a silicide or an aluminide.", "Against the tabulated enthalpies of 26 whole reactions of 12 precursors (halides, carbonyls and RuO₄), for each molecule of precursor, the mean absolute error was 1.57 eV (47% of the mean size) in rev-vdW-DF2, 1.59 (47%) in r²SCAN+rVV10, 1.94 (57%) in optB88-vdW and 1.76 (52%) in RPBE. Every one was too far uphill in every method, so the methods' spread doesn't show this error. VASP repeated three of them in all but RPBE, and was a further 0.05 to 0.36 eV uphill (2% to 13% of the error). In rev-vdW-DF2, 93 differences between them of over 0.3 eV (5.1 on average) were 15% off, and 95% had the right sign. So rev-vdW-DF2 missed our pass mark (0.5 eV and 15%). For 3 that burn two precursors' ligands, the mean absolute error was 5.53 eV (8.9% of the mean size) in rev-vdW-DF2, 4.46 (7.1%) in r²SCAN+rVV10, 5.67 (9.1%) in optB88-vdW and 4.88 (7.8%) in RPBE. So rev-vdW-DF2 missed our pass mark (the same).", "Against 15 barriers of small molecules on Ru, Rh, Ir and NiAl, derived from measurements (three are those of functionals that match molecular beams, one of them RPBE), the mean absolute error was 0.41 eV (46% of the mean size) in rev-vdW-DF2, 0.50 (55%) in r²SCAN+rVV10, 0.35 (39%) in optB88-vdW and 0.16 (18%) in RPBE. On average rev-vdW-DF2 put the 7 from the gas 0.56 eV (77%) too low, the 5 splittings on the surface 0.29 eV (31%) too low and the 3 recombinations 0.28 eV (22%) too high. In rev-vdW-DF2, 29 differences between them of over 0.2 eV (0.87 on average) were 58% off, and 86% had the right sign. So rev-vdW-DF2 missed our pass mark (0.2 eV and 25%, with differences under 50% off and 85% right in sign). RPBE met it. Trends between faces are barely tested. No measured case had a halogen, a precursor or a large ligand, or was on Mo or a silicide.", "Against 9 binding energies of H, O and small molecules on Ru, Rh and Ir, derived from measurements, the mean absolute error was 0.33 eV (29% of the mean size) in rev-vdW-DF2, 0.49 (43%) in r²SCAN+rVV10, 0.33 (29%) in optB88-vdW and 0.29 (25%) in RPBE. In rev-vdW-DF2, all of them were too strong. RPBE's error is mostly that of NH₃ and two alkanes, which it binds too weakly or not at all. In rev-vdW-DF2, 7 differences between them of over 0.2 eV (0.61 on average) were 25% off, and 100% had the right sign. So rev-vdW-DF2 missed our pass mark (0.2 eV and 25%, with differences under 50% off and 85% right in sign). Trends between faces are barely tested. No measured case had a halogen, a precursor or a large ligand, or was on Mo or a compound."], "this_network": {"fragments": 99, "steps": {"with a saddle": 146, "with no saddle on their lowest proposed path": 5, "with an estimated top": 5, "dropped, since a fragment of theirs falls apart by itself": 2}, "layers": 23}, "how_steps_are_given": "Each functional's list is the reaction energy and the barrier (electronic, in eV), and log10 of the rate constant per second at 200, 300 and 400 °C. All are for the bare face, and count from reactants that lie apart, so crowding changes them. A rate is the constant times each reactant's coverage, and a landing's is for one site at its dose's pressure. The bonds and the prefactor are rev-vdW-DF2's, and the prefactor goes with the electronic barrier at 300 °C. The lists of fastest steps rank only scissions, chosen transfers and desorption, and not additions or most other reverse steps, which may be faster.", "cycle": {"simulation": "rev-vdW-DF2's at 400 °C", "outcome": "no growth of NiSi2, with solid SiO2 favoured", "route": "A closed route for one unit of film, which doesn't run at any useful rate. It's pieced together from the commonest steps in any of that simulation's cycles, with a preference for taking up a co-reactant and for ordinary by-products.", "net": {"reaction": "Ni(dmap)2(g) + 3 SiH2Cl2(g) → NiSi2(s) + CH3N(CH3)CH2C(CH3)O(g) + CH3CHCH2(g) + CH3NCH2(g) + SiCl2(g) + H2(g) + 4 HCl(g) + H2O(g)", "electronic energy, and free energy at 200, 300 and 400 °C with each gas at 1 bar, in eV": {"rev-vdW-DF2": [4.68, -0.38, -1.34, -2.3], "r²SCAN+rVV10": [5.59, 0.53, -0.43, -1.39], "optB88-vdW": [5.2, 0.14, -0.81, -1.77], "RPBE": [3.38, -1.68, -2.63, -3.59]}, "agreement": "The functionals agree on the sign at 300 °C, where they differ by up to 2.20 eV, or 169% of its mean size.", "by_other_methods": {"about": "Enthalpy at 298 K, partly from measurement. The gases and the solid's free atoms are in each method, in Gaussians, with rev-vdW-DF2's vibrations. The atoms condense by their elements' measured enthalpies of sublimation (CRC Handbook, 2000), and a compound forms from its elements in rev-vdW-DF2. It has no spin–orbit coupling, whose lowering of a heavy atom would put deposition further downhill. No rate or simulation uses it. Against the tabulated enthalpies of 12 reductions of gaseous halides and oxides by H₂, the mean absolute error was 0.46 eV (20% of the mean size) in ωB97M-V, 0.55 (23%) in ωB97M(2) and 0.35 (15%) in CCSD(T). So ωB97M-V missed our pass mark (0.5 eV and 15%). On the 26 reactions by which the slabs' methods were checked, the mean absolute error was 0.72 eV (21% of the mean size) in ωB97M-V, 0.85 (25%) in ωB97M(2) and 0.32 (9.4%) in CCSD(T). On the 3 that burn ligands, the mean absolute error was 1.68 eV (2.7% of the mean size) in ωB97M-V, 1.68 (2.7%) in ωB97M(2) and 0.32 (2.1%) in CCSD(T) (on the 1 that gave a value). No scored case had Rh or Ir. The double hybrid ωB97M(2) can break down on Ni and Co complexes: it gives 4.0 eV for Ni(CO)4 → Ni + 4 CO, over twice CCSD(T)'s 1.9. No scored case had Co.", "enthalpy_at_25_°C_eV": {"CCSD(T)": 4.89, "ωB97M-V": 4.42, "ωB97M(2)": 5.36}}}, "doses": [{"dose": "Ni(dmap)2", "sum": "Ni(dmap)2(g) + 2 Si* → NiSi2(s) + CH3N(CH3)CH2C(CH3)O(g) + CH3CHCH2(g) + CH3NCH2(g) + H2(g) + O*", "steps": [{"step": "Ni(dmap)2(g) → Ni(dmap)2*", "rev-vdW-DF2": [-1.5, 0.0, 3.7, 3.7, 3.6], "r²SCAN+rVV10": [-1.72, 0.0, 3.7, 3.7, 3.6], "optB88-vdW": [-1.69, 0.0, 3.7, 3.7, 3.6], "RPBE": [0.05, 0.05, -3.4, -3.0, -2.7]}, {"step": "Ni(dmap)2* → Ni(CH3N(CH3)CH2C(CH3)O)(dmap)* + H*", "note": "Its top isn't a converged saddle, but is held where a learned potential's was.", "rev-vdW-DF2": [-1.56, 0.63, 9.0, 9.9, 10.6], "r²SCAN+rVV10": [-1.64, 0.41, 11.4, 11.9, 12.3], "optB88-vdW": [-1.55, 0.57, 9.7, 10.5, 11.0], "RPBE": [-0.99, 0.69, 8.4, 9.4, 10.1], "log10_prefactor": 15.5}, {"step": "Ni(CH3N(CH3)CH2C(CH3)O)(dmap)* → Ni(dmap)* + CH3N(CH3)CH2C(CH3)O*", "rev-vdW-DF2": [-1.32, 9.0, 9.7, 10.2], "r²SCAN+rVV10": [-1.32, 0.45, 8.2, 9.0, 9.6], "optB88-vdW": [-1.23, 0.39, 8.9, 9.6, 10.1], "RPBE": [-1.33, 0.4, 8.7, 9.5, 10.0], "bonds_at_the_saddle": "Ni–O 2.02 Å", "log10_prefactor": 13.0}, {"step": "Ni(dmap)* → Ni* + dmap*", "note": "Its lowest proposed path had no saddle. Any further barrier is the height of a pose on that path over the lowest one.", "rev-vdW-DF2": [0.15, 0.58, 8.5, 9.6, 10.4], "r²SCAN+rVV10": [0.15, 0.64, 7.9, 9.1, 10.0], "optB88-vdW": [0.18, 0.56, 8.7, 9.8, 10.6], "RPBE": [0.2, 0.3, 10.8, 11.3, 11.6], "log10_prefactor": 14.7}, {"step": "dmap* → CH3N(CH3)CHCH(CH3)O* + H*", "rev-vdW-DF2": [0.61, 1.4, 1.0, 3.3, 5.0], "r²SCAN+rVV10": [0.58, 1.5, 0.0, 2.5, 4.3], "optB88-vdW": [0.56, 1.38, 1.2, 3.6, 5.2], "RPBE": [0.48, 1.07, 4.5, 6.3, 7.5], "bonds_at_the_saddle": "C–H 2.03 Å", "log10_prefactor": 15.7}, {"step": "CH3N(CH3)CHCH(CH3)O* → CH3N(CH2)CHCH(CH3)O* + H*", "note": "Its lowest proposed path had no saddle. Any further barrier is the height of a pose on that path over the lowest one.", "rev-vdW-DF2": [-0.25, 0.82, 5.1, 6.5, 7.5], "r²SCAN+rVV10": [-0.42, 0.79, 5.4, 6.8, 7.8], "optB88-vdW": [-0.24, 0.83, 4.9, 6.4, 7.5], "RPBE": [-0.11, 0.89, 4.4, 6.0, 7.1], "log10_prefactor": 13.7}, {"step": "CH3N(CH2)CHCH(CH3)O* → CH3CH(O)CHN(CH2)CH2* + H*", "rev-vdW-DF2": [-0.01, 0.86, 4.3, 5.7, 6.7], "r²SCAN+rVV10": [-0.05, 0.83, 4.6, 5.9, 6.8], "optB88-vdW": [-0.05, 0.85, 4.4, 5.8, 6.7], "RPBE": [0.04, 0.94, 3.5, 5.0, 6.1], "bonds_at_the_saddle": "C–H 1.86 Å", "log10_prefactor": 13.2}, {"step": "CH3CH(O)CHN(CH2)CH2* → CH3CHCHN(CH2)CH2* + O*", "rev-vdW-DF2": [0.14, 1.05, 2.9, 4.8, 6.2], "r²SCAN+rVV10": [0.13, 1.07, 2.7, 4.7, 6.0], "optB88-vdW": [0.09, 1.04, 3.0, 4.9, 6.2], "RPBE": [0.03, 1.2, 1.3, 3.5, 5.0], "bonds_at_the_saddle": "C–O 2.02 Å", "log10_prefactor": 14.1}, {"step": "CH3N(CH3)CH2C(CH3)O* → CH3N(CH3)CH2C(CH3)O(g)", "rev-vdW-DF2": [1.9, 1.9, 1.4, 4.7, 7.0], "r²SCAN+rVV10": [2.09, 2.09, -0.7, 3.0, 5.6], "optB88-vdW": [2.01, 2.01, 0.3, 3.8, 6.2], "RPBE": [0.32, 0.32, 13.0, 13.1, 13.1], "log10_prefactor": 21.4}, {"step": "CH3CHCHN(CH2)CH2* → CH2CHCHN(CH2)CH2* + H*", "rev-vdW-DF2": [0.62, 1.22, 1.5, 3.6, 5.0], "r²SCAN+rVV10": [0.58, 1.3, 0.7, 2.9, 4.4], "optB88-vdW": [0.56, 1.2, 1.8, 3.7, 5.1], "RPBE": [0.68, 1.16, 2.2, 4.1, 5.4], "bonds_at_the_saddle": "C–H 1.65 Å", "log10_prefactor": 14.3}, {"step": "CH2CHCHN(CH2)CH2* → CH2NCH2* + CH2CHCH*", "rev-vdW-DF2": [0.0, 1.41, -0.2, 2.2, 4.0], "r²SCAN+rVV10": [-0.12, 1.51, -1.4, 1.3, 3.1], "optB88-vdW": [-0.03, 1.39, 0.0, 2.4, 4.1], "RPBE": [-0.05, 1.33, 0.6, 2.9, 4.5], "bonds_at_the_saddle": "C–N 2.02 Å", "log10_prefactor": 14.6}, {"step": "CH2NCH2* + H* → CH3NCH2*", "rev-vdW-DF2": [-0.17, 0.61, 7.0, 8.1, 8.9], "r²SCAN+rVV10": [0.0, 0.78, 5.1, 6.5, 7.5], "optB88-vdW": [-0.22, 0.59, 7.2, 8.2, 9.0], "RPBE": [-0.42, 0.47, 8.4, 9.3, 9.9], "bonds_at_the_saddle": "C–H 1.77 Å", "log10_prefactor": 13.4}, {"step": "CH2CHCH* + H* → CH3CHCH*", "rev-vdW-DF2": [-0.1, 0.98, 2.8, 4.6, 5.9], "r²SCAN+rVV10": [0.04, 1.16, 0.9, 3.0, 4.5], "optB88-vdW": [-0.08, 1.03, 2.3, 4.2, 5.5], "RPBE": [-0.33, 1.03, 2.3, 4.2, 5.5], "bonds_at_the_saddle": "C–H 1.74 Å", "log10_prefactor": 13.2}, {"step": "CH3CHCH* + H* → CH3CHCH2*", "rev-vdW-DF2": [-0.3, 1.04, 1.2, 3.0, 4.3], "r²SCAN+rVV10": [-0.2, 1.16, -0.1, 1.9, 3.4], "optB88-vdW": [-0.26, 1.16, -0.1, 1.9, 3.4], "RPBE": [-0.08, 1.38, -2.4, 0.0, 1.7], "bonds_at_the_saddle": "C–H 1.70 Å", "log10_prefactor": 12.2}, {"step": "CH3CHCH2* → CH3CHCH2(g)", "rev-vdW-DF2": [1.07, 1.07, 7.2, 9.0, 10.3], "r²SCAN+rVV10": [1.23, 1.23, 5.4, 7.6, 9.1], "optB88-vdW": [1.1, 1.1, 6.8, 8.7, 10.1], "RPBE": [0.33, 0.33, 13.0, 13.1, 13.1], "log10_prefactor": 18.4}, {"step": "CH3NCH2* → CH3NCH2(g)", "rev-vdW-DF2": [1.36, 1.36, 3.8, 6.1, 7.8], "r²SCAN+rVV10": [1.5, 1.5, 2.3, 4.9, 6.7], "optB88-vdW": [1.41, 1.41, 3.2, 5.7, 7.4], "RPBE": [0.59, 0.59, 11.9, 12.9, 13.1], "log10_prefactor": 18.1}, {"step": "2 H* → H2*", "rev-vdW-DF2": [0.52, 1.32, 0.0, 2.3, 3.9], "r²SCAN+rVV10": [0.79, 1.58, -2.8, 0.0, 1.9], "optB88-vdW": [0.54, 1.36, -0.5, 1.9, 3.5], "RPBE": [0.45, 1.36, -0.5, 1.9, 3.5], "bonds_at_the_saddle": "H–H 1.08 Å", "log10_prefactor": 13.9}, {"step": "H2* → H2(g)", "rev-vdW-DF2": [0.05, 0.05, 11.3, 11.2, 11.1], "r²SCAN+rVV10": [0.04, 0.04, 11.4, 11.3, 11.2], "optB88-vdW": [0.06, 0.06, 11.1, 11.1, 11.0], "RPBE": [-0.02, 0.0, 12.0, 11.8, 11.6], "log10_prefactor": 11.6}, {"step": "Ni* → Ni(s)", "reaction_energy_eV": {"rev-vdW-DF2": 0.28, "r²SCAN+rVV10": 0.28, "optB88-vdW": 0.23, "RPBE": 0.4}}, {"step": "Ni(s) + Si* → NiSi(s)", "reaction_energy_eV": {"rev-vdW-DF2": -1.08, "r²SCAN+rVV10": -1.17, "optB88-vdW": -0.95, "RPBE": -0.95}}, {"step": "NiSi(s) + Si* → NiSi2(s)", "reaction_energy_eV": {"rev-vdW-DF2": -0.1, "r²SCAN+rVV10": -0.3, "optB88-vdW": 0.01, "RPBE": -0.04}}]}, {"dose": "SiH2Cl2", "sum": "3 SiH2Cl2(g) + O* → SiCl2(g) + 4 HCl(g) + H2O(g) + 2 Si*", "steps": [{"step": "SiH2Cl2(g) → SiH2Cl2*", "times": "3", "rev-vdW-DF2": [-0.36, 0.0, 4.9, 4.9, 4.8], "r²SCAN+rVV10": [0.0, 4.9, 4.9, 4.8], "optB88-vdW": [-0.45, 0.0, 4.9, 4.9, 4.8], "RPBE": [0.19, 0.19, -0.4, 0.2, 0.7]}, {"step": "SiH2Cl2* → SiHCl2* + H*", "times": "3", "rev-vdW-DF2": [-0.76, 0.5, 7.4, 8.2, 8.8], "r²SCAN+rVV10": [-0.96, 0.56, 6.8, 7.7, 8.4], "optB88-vdW": [-0.75, 0.54, 7.0, 7.8, 8.4], "RPBE": [-0.63, 0.59, 6.5, 7.5, 8.1], "bonds_at_the_saddle": "Si–H 1.65 Å", "log10_prefactor": 12.6}, {"step": "SiHCl2* → SiHCl* + Cl*", "times": "3", "rev-vdW-DF2": [-0.04, 0.71, 4.9, 6.2, 7.1], "r²SCAN+rVV10": [0.0, 0.84, 3.5, 5.0, 6.1], "optB88-vdW": [-0.02, 0.79, 4.0, 5.5, 6.5], "RPBE": [-0.05, 0.85, 3.4, 5.0, 6.1], "bonds_at_the_saddle": "Cl–Si 2.28 Å", "log10_prefactor": 12.4}, {"step": "SiHCl* → SiH* + Cl*", "times": "2", "rev-vdW-DF2": [-0.26, 0.27, 9.8, 10.3, 10.6], "r²SCAN+rVV10": [-0.34, 0.29, 9.5, 10.1, 10.4], "optB88-vdW": [-0.24, 0.31, 9.4, 9.9, 10.3], "RPBE": [-0.2, 0.38, 8.6, 9.3, 9.8], "bonds_at_the_saddle": "Si–Cl 2.50 Å", "log10_prefactor": 12.6}, {"step": "SiHCl* → SiCl* + H*", "rev-vdW-DF2": [0.02, 0.39, 9.6, 10.2, 10.6], "r²SCAN+rVV10": [-0.05, 0.36, 9.9, 10.5, 10.9], "optB88-vdW": [0.03, 0.46, 8.8, 9.5, 10.1], "RPBE": [0.03, 0.38, 9.6, 10.2, 10.7], "bonds_at_the_saddle": "Si–H 1.93 Å", "log10_prefactor": 13.6}, {"step": "SiCl* + Cl* → SiCl2*", "rev-vdW-DF2": [0.21, 0.4, 8.0, 8.7, 9.2], "r²SCAN+rVV10": [0.26, 0.48, 7.1, 8.0, 8.6], "optB88-vdW": [0.19, 0.41, 7.8, 8.6, 9.1], "RPBE": [0.19, 0.41, 7.9, 8.6, 9.2], "bonds_at_the_saddle": "Si–Cl 2.41 Å", "log10_prefactor": 12.2}, {"step": "SiCl2* → SiCl2(g)", "rev-vdW-DF2": [1.76, 1.76, -0.9, 2.1, 4.2], "r²SCAN+rVV10": [2.03, 2.03, -3.8, -0.3, 2.2], "optB88-vdW": [1.78, 1.78, -1.1, 1.9, 4.1], "RPBE": [1.18, 1.18, 5.2, 7.2, 8.5], "log10_prefactor": 17.6}, {"step": "SiH* → Si* + H*", "times": "2", "note": "Its lowest proposed path only rose, with no saddle, so the barrier is a lower bound for that path.", "rev-vdW-DF2": [-0.28, 0.14, 11.8, 12.0, 12.2], "r²SCAN+rVV10": [-0.3, 0.19, 11.3, 11.6, 11.8], "optB88-vdW": [-0.32, 0.14, 11.8, 12.0, 12.2], "RPBE": [-0.33, 0.14, 11.8, 12.0, 12.1], "log10_prefactor": 13.2}, {"step": "Cl* + H* → HCl*", "times": "4", "rev-vdW-DF2": [1.38, 1.63, -3.2, -0.4, 1.7], "r²SCAN+rVV10": [1.62, 1.89, -6.0, -2.6, -0.3], "optB88-vdW": [1.44, 1.69, -3.9, -0.9, 1.2], "RPBE": [1.24, 1.66, -3.6, -0.6, 1.4], "bonds_at_the_saddle": "Cl–H 1.53 Å", "log10_prefactor": 14.0}, {"step": "HCl* → HCl(g)", "times": "4", "rev-vdW-DF2": [0.2, 0.2, 12.0, 12.2, 12.3], "r²SCAN+rVV10": [0.2, 0.2, 12.0, 12.2, 12.3], "optB88-vdW": [0.23, 0.23, 11.7, 11.9, 12.1], "RPBE": [-0.01, 0.0, 13.0, 13.1, 13.1], "log10_prefactor": 13.9}, {"step": "H* + O* → OH*", "rev-vdW-DF2": [-0.78, 0.72, 5.7, 6.9, 7.8], "r²SCAN+rVV10": [-0.86, 0.81, 4.8, 6.1, 7.1], "optB88-vdW": [-0.68, 0.81, 4.7, 6.1, 7.1], "RPBE": [-0.75, 0.88, 4.0, 5.5, 6.6], "bonds_at_the_saddle": "O–H 1.48 Å", "log10_prefactor": 13.3}, {"step": "OH* + H* → H2O*", "rev-vdW-DF2": [1.16, 1.65, -4.2, -1.2, 0.8], "r²SCAN+rVV10": [1.35, 1.85, -6.3, -3.0, -0.6], "optB88-vdW": [1.26, 1.77, -5.5, -2.4, -0.1], "RPBE": [1.13, 1.73, -5.1, -2.0, 0.2], "bonds_at_the_saddle": "O–H 1.32 Å", "log10_prefactor": 13.2}, {"step": "H2O* → H2O(g)", "rev-vdW-DF2": [0.26, 0.26, 12.7, 13.0, 13.1], "r²SCAN+rVV10": [0.35, 0.35, 11.8, 12.2, 12.5], "optB88-vdW": [0.25, 0.25, 12.9, 13.1, 13.1], "RPBE": [-0.05, 0.0, 13.0, 13.1, 13.1], "log10_prefactor": 15.3}]}]}, "competing_reactions": {"fastest_steps_of_each_reactant_and_ligand": {"Ni(dmap)2*": [{"step": "Ni(dmap)2* → Ni(CH3N(CH3)CH2C(CH3)O)(dmap)* + H*", "values": "as above"}, {"step": "Ni(dmap)2* → Ni(dmap)* + dmap*", "rev-vdW-DF2": [-3.48, 0.68, 6.1, 7.3, 8.2], "r²SCAN+rVV10": [-3.6, 0.48, 8.3, 9.1, 9.7], "optB88-vdW": [-3.34, 0.61, 6.8, 7.9, 8.7], "RPBE": [-3.08, 0.76, 5.3, 6.6, 7.6], "bonds_at_the_saddle": "Ni–N 2.08 Å", "log10_prefactor": 13.3}, {"step": "Ni(dmap)2* → Ni(dmap)2(g)", "rev-vdW-DF2": [1.5, 1.5, 3.5, 6.0, 7.8], "r²SCAN+rVV10": [1.72, 1.72, 1.2, 4.1, 6.2], "optB88-vdW": [1.69, 1.69, 1.5, 4.4, 6.4], "RPBE": [-0.05, 0.0, 13.0, 13.1, 13.1], "log10_prefactor": 19.3}], "SiH2Cl2*": [{"step": "SiH2Cl2* → SiH2Cl2(g)", "rev-vdW-DF2": [0.36, 0.36, 12.5, 12.9, 13.1], "r²SCAN+rVV10": [12.3, 12.8, 13.1], "optB88-vdW": [0.45, 0.45, 11.5, 12.1, 12.5], "RPBE": [-0.19, 0.0, 13.0, 13.1, 13.1], "log10_prefactor": 16.1}, {"step": "SiH2Cl2* → SiHCl2* + H*", "values": "as above"}, {"step": "SiH2Cl2* → SiH2Cl* + Cl*", "rev-vdW-DF2": [-0.87, 0.58, 6.2, 7.2, 8.0], "r²SCAN+rVV10": [-1.01, 0.68, 5.2, 6.4, 7.2], "optB88-vdW": [-0.86, 0.6, 6.0, 7.1, 7.8], "RPBE": [-0.74, 0.85, 3.4, 4.9, 6.0], "bonds_at_the_saddle": "Cl–Si 2.25 Å", "log10_prefactor": 12.3}], "dmap*": [{"step": "dmap* → CH3N(CH3)CHCH(CH3)O* + H*", "values": "as above"}, {"step": "dmap* → CH3N(CH3)CH2C(CH3)O* + H*", "rev-vdW-DF2": [0.61, 1.6, -1.9, 0.8, 2.7], "r²SCAN+rVV10": [0.63, 1.58, -1.7, 0.9, 2.8], "optB88-vdW": [0.57, 1.58, -1.8, 0.9, 2.8], "RPBE": [0.76, 1.6, -1.9, 0.8, 2.7], "bonds_at_the_saddle": "C–H 2.25 Å", "log10_prefactor": 14.8}]}, "the_precursor_alone": {"about": "One dose and purge of the precursor on the clean face at 400 °C, in rev-vdW-DF2's simulation.", "gases_given_off_less_taken_up_per_nm2": {"H2(g)": 11, "CH3NCH2(g)": 10, "Ni(dmap)2(g)": -10, "CH3N(CH3)CH2C(CH3)O(g)": 10, "CH3CHCH2(g)": 9.8, "C2H2(g)": 0.2, "C2H4(g)": 0.029}, "left_on_each_nm2": {"O*": 10, "CH2CHCH*": 0.27}, "one_of_its_routes": "1/3 NiSi2(s) + Ni(dmap)2(g) → 2/3 Ni2Si(s) + CH3N(CH3)CH2C(CH3)O(g) + CH3CHCH2(g) + CH3NCH2(g) + H2(g) + O*", "steps": [{"step": "Ni(dmap)2(g) → Ni(dmap)2*", "values": "as above"}, {"step": "Ni(dmap)2* → Ni(CH3N(CH3)CH2C(CH3)O)(dmap)* + H*", "values": "as above"}, {"step": "Ni(CH3N(CH3)CH2C(CH3)O)(dmap)* → Ni(dmap)* + CH3N(CH3)CH2C(CH3)O*", "values": "as above"}, {"step": "Ni(dmap)* → Ni* + dmap*", "values": "as above"}, {"step": "dmap* → CH3N(CH3)CHCH(CH3)O* + H*", "values": "as above"}, {"step": "CH3N(CH3)CHCH(CH3)O* → CH3N(CH2)CHCH(CH3)O* + H*", "values": "as above"}, {"step": "CH3N(CH2)CHCH(CH3)O* → CH3CH(O)CHN(CH2)CH2* + H*", "values": "as above"}, {"step": "CH3CH(O)CHN(CH2)CH2* → CH3CHCHN(CH2)CH2* + O*", "values": "as above"}, {"step": "CH3N(CH3)CH2C(CH3)O* → CH3N(CH3)CH2C(CH3)O(g)", "values": "as above"}, {"step": "CH3CHCHN(CH2)CH2* → CH2CHCHN(CH2)CH2* + H*", "values": "as above"}, {"step": "CH2CHCHN(CH2)CH2* → CH2NCH2* + CH2CHCH*", "values": "as above"}, {"step": "CH2NCH2* + H* → CH3NCH2*", "values": "as above"}, {"step": "CH2CHCH* + H* → CH3CHCH*", "values": "as above"}, {"step": "CH3CHCH* + H* → CH3CHCH2*", "values": "as above"}, {"step": "CH3CHCH2* → CH3CHCH2(g)", "values": "as above"}, {"step": "CH3NCH2* → CH3NCH2(g)", "values": "as above"}, {"step": "2 H* → H2*", "values": "as above"}, {"step": "H2* → H2(g)", "values": "as above"}, {"step": "Ni* → Ni(s)", "values": "as above"}, {"step": "2/3 NiSi2(s) → 1/3 Ni2Si(s) + Si*", "times": "2", "reaction_energy_eV": {"rev-vdW-DF2": 0.22, "r²SCAN+rVV10": 0.38, "optB88-vdW": 0.13, "RPBE": 0.14}}, {"step": "1/2 Ni(s) + Si* → 1/2 NiSi2(s)", "times": "2", "reaction_energy_eV": {"rev-vdW-DF2": -0.59, "r²SCAN+rVV10": -0.73, "optB88-vdW": -0.47, "RPBE": -0.49}}]}, "by_thermodynamics": {"about": "Each reactant's most favourable overall reaction by itself or with the film, whatever its rate, among the calculated solids and this network's gases, by rev-vdW-DF2's free energy at 300 °C.", "Ni(dmap)2": {"reaction": "27/2 NiSi2(s) + Ni(dmap)2(g) → 1/2 Si3N4(s) + 29/2 NiSi(s) + SiO2(s) + 10 SiC(s) + 12 H2(g)", "electronic energy, and free energy at 200, 300 and 400 °C with each gas at 1 bar, in eV": {"rev-vdW-DF2": [-12.47, -20.58, -21.72, -22.88], "r²SCAN+rVV10": [-12.01, -20.13, -21.27, -22.43], "optB88-vdW": [-14.07, -22.19, -23.32, -24.49], "RPBE": [-8.52, -16.64, -17.78, -18.94]}, "agreement": "The functionals agree on the sign at 300 °C, where they differ by up to 5.54 eV, or 26% of its mean size."}, "SiH2Cl2": {"reaction": "SiH2Cl2(g) → 1/2 Si(s) + 1/2 SiCl4(g) + H2(g)", "electronic energy, and free energy at 200, 300 and 400 °C with each gas at 1 bar, in eV": {"rev-vdW-DF2": [-0.11, -0.29, -0.31, -0.35], "r²SCAN+rVV10": [-0.09, -0.27, -0.3, -0.33], "optB88-vdW": [-0.08, -0.26, -0.29, -0.32], "RPBE": [0.05, -0.13, -0.16, -0.19]}, "agreement": "The functionals agree on the sign at 300 °C, where they differ by up to 0.15 eV, or 57% of its mean size."}}, "decomposition_in_the_gas": {"method": "Single points in Gaussian bases in our DFT code, on PBE0-D3(BJ) structures, for the single steps that a search with the learned potential OrbMol-v2 found likeliest. Saddles have transition-state theory's rates, and bonds that break without one a ceiling, from rejoining at every collision. The rates are for 10 Pa of the vapour in 100 Pa of N2, and are forward ones alone, so less is lost where the products rejoin. Surfaces, chains and routes of several steps aren't counted, and can be far faster. Against 5 measured rates of silanes' and aluminium alkyls' eliminations at high pressure, the rates were off by a mean factor of 18.1 in ωB97M-V, 19.8 in PBE0-D3(BJ) and 86.0 in r²SCAN-D4. As free-energy barriers, in ωB97M-V, 8 differences between them of over 0.2 eV (0.68 on average) were 29% off, and 100% had the right sign. So ωB97M-V missed our pass mark (tenfold, with differences under 50% off and 85% right in sign). No transition metal's rate was checked, nor the slowing at low pressure. These rates aren't in the simulation.", "Ni(dmap)2": {"fastest_at_400_°C": "Ni(dmap)2 → NiH(dmap) + CH3N(CH3)CH2C(CH3)O", "doubts": ["Some of these results are doubtful; see the notes after them."], "log10 of the calculated channels' forward rate per second at 200, 300 and 400 °C": {"ωB97M-V": [-4.7, -1.4, 0.9], "PBE0-D3(BJ)": [-3.3, -0.3, 1.9], "r²SCAN-D4": [-3.3, 0.2, 2.5], "ωB97M(2)": [-8.7, -3.2, 0.1], "CCSD(T)": [-6.8, -1.6, 0.8]}, "notes_on_the_results": {"doubts": ["The total lacks Ni(dmap)2 → Ni(dmap)(CH3) + CH3N(CH3)CH2CHO, which has no rate but may be faster.", "The fastest channel, Ni(dmap)2 → NiH(dmap) + CH3N(CH3)CH2C(CH3)O, needs a change of spin, so its real rate may be lower by many powers of ten.", "ωB97M-V's energy of Ni(dmap)2 → NiH(dmap) + CH3N(CH3)CH2C(CH3)O is 44 kJ/mol below CCSD(T)'s 293 (both electronic), so the main value is unsure.", "The energy of Ni(dmap)2 → NiH(dmap) + CH3N(CH3)CH2C(CH3)O by ωB97M(2) lies 49 kJ/mol outside the other functionals' 243 to 262 (all electronic). Either side may be wrong."]}}, "SiH2Cl2": {"fastest_at_400_°C": "SiH2Cl2 → SiHCl + HCl", "log10 of the calculated channels' forward rate per second at 200, 300 and 400 °C": {"ωB97M-V": [-18.9, -13.3, -9.4], "PBE0-D3(BJ)": [-17.4, -12.1, -8.4], "r²SCAN-D4": [-18.2, -12.7, -8.9], "ωB97M(2)": [-19.7, -14.0, -10.0], "CCSD(T)": [-19.3, -13.6, -9.7]}}}}, "simulated_growth": {"about": "Simulated every 25 °C. Growth is the metal's atoms a nm² in the last cycle, and counts from 0.15. It's unlimited, as in chemical vapour deposition, if it's over 30 or if a dose of the precursor by itself still deposits over a quarter as much after 200 to 1,900 s of it, on the shared steps, which lack any traps or routes that this cycle's add. That deposit may then still be changing, by tenfold or more. What one reactant deposits otherwise is named at about that share, and etching is a net loss of the metal. Such rates assume an endless supply of gas. Self-limited growth needn't be saturated, since the cycle may clear the residues that stop a reactant by itself. A window is where growth is self-limited, the metal's share of the deposit is within 9 at.% of the film's, the precursor doesn't go on depositing with its residues, and no foreign solid is named. One is named only if it's favoured at the end of every dose (in unlimited growth, of the precursor's), among the elements and the incomplete set of compounds, nearly all binary, that were calculated. The face also has to hold over one atom a nm² of each of its foreign elements, even if only in whole ligands, so a solid may be favoured within a window too. Of several, the one that gains most for each of its atoms is named, though another may be more stable. All four functionals put every checked deposition from a halide, a carbonyl or RuO4 too far uphill, by about half of its enthalpy's mean size, so a lack of growth, or etching, may be false even where they agree.", "doubt": "Any metal from the precursor by itself grows at this compound face's rates, though it would soon cover the face, so such growth may be false. The precursor's carbon has no sink in the model's main runs, so any that stays shuts the face, and limits the growth by assumption. A lack of deposition by the precursor alone, or a window's upper end, is therefore no sign that it's stable. In the other limit, if its carbon can also become graphite with no barrier, which may be too easy, the precursor alone still stops up to 650 °C in rev-vdW-DF2. Other residues, or fragments that don't reach bare C, can still shut the face, so that is no sign of stability either. Near or below the simulated amounts of Cl* and O*, DFT's layers rebuild the face or react, so their saturation is unsure, and a real face may go on reacting.", "rev-vdW-DF2": {"outcomes": {"50 to 525 °C": "no growth of NiSi2, with solid SiO2 favoured", "550 to 650 °C": "unlimited growth, with solid SiO2 favoured"}, "°C": [100, 150, 200, 250, 300, 350, 400], "Ni in a cycle": [0, 0, 0, 0, 0, 0, 0], "Si in a cycle": [0, 0.016, 0, 0.018, 0.0064, 0, 0], "Ni from the precursor alone, with no sink for its carbon": [0, 0, 0, 0.021, 0, 0, 0.005], "Ni from the precursor alone, if its residues can form solids, and its carbon graphite, with no barrier": [0, 0, 0, 0.021, 0, 0, 0], "still_changing_in_the_last_cycle": "175, 250 to 275 and 325 °C", "earlier_cycles_that_did_grow_where_the_last_doesn't,_if_ten_or_more": {"250 °C": 30, "275 °C": 13, "300 °C": 12}, "C left in broken ligands by its first dose": [6.4, 12, 17, 12, 6.0, 2.5, 0.86], "at_400_°C_where_the_cycles_give_no_growth": {"left_on_each_nm2": {"Si*": 16, "O*": 11}, "most_limiting_step": "OH* + H* → H2O*, in the dose and purge of SiH2Cl2. Its barrier on the bare face is 1.65 eV. Made ten times faster both ways, it raises the growth a few cycles later from 0.0025 to 0.13, the most of 30 tried that pile up no residue. Over the last 20 of 200 more cycles the mean growth is 0.88 with that haste, and 0.0025 without."}}, "r²SCAN+rVV10": {"outcomes": {"50 to 550 °C": "no growth of NiSi2, with solid SiO2 favoured", "575 to 625 °C": "self-limited growth, with solid SiO2 favoured", "650 °C": "unlimited growth, with solid SiO2 favoured"}, "°C": [100, 150, 200, 250, 300, 350, 400], "Ni in a cycle": [0, 0, 0, 0.01, 0, 0, 0.0078], "Si in a cycle": [0, 0, 0.0065, 0, 0.006, 0.083, 0.016], "Ni from the precursor alone, with no sink for its carbon": [0, 0, 0, 0, 0.024, 0, 0], "Ni from the precursor alone, if its residues can form solids, and its carbon graphite, with no barrier": [0, 0, 0, 0, 0.024, 0, 0], "still_changing_in_the_last_cycle": "250 to 275 and 375 to 425 °C", "earlier_cycles_that_did_grow_where_the_last_doesn't,_if_ten_or_more": {"300 °C": 23, "325 °C": 13, "350 °C": 12}, "C left in broken ligands by its first dose": [8.9, 10, 20, 19, 16, 5.8, 2.7], "at_400_°C_where_the_cycles_give_no_growth": {"left_on_each_nm2": {"Si*": 14, "O*": 11, "Cl*": 0.34}, "most_limiting_step": "OH* + H* → H2O*, in the dose and purge of SiH2Cl2. Its barrier on the bare face is 1.85 eV. Made ten times faster both ways, it raises the growth a few cycles later from 0.0064 to 0.082, the most of 27 tried that pile up no residue. Over the last 20 of 200 more cycles the mean growth is 0.17 with that haste, and 0.0027 without."}}, "optB88-vdW": {"outcomes": {"50 to 550 °C": "no growth of NiSi2, with solid SiO2 favoured", "575 to 650 °C": "unlimited growth, with solid SiO2 favoured"}, "°C": [100, 150, 200, 250, 300, 350, 400], "Ni in a cycle": [0, 0, 0.0096, 0.012, 0, 0, 0], "Si in a cycle": [0, 0, 0, 0.0093, 0, 0, 0], "Ni from the precursor alone, with no sink for its carbon": [0, 0, 0, 0.027, 0.013, 0.014, 0.019], "Ni from the precursor alone, if its residues can form solids, and its carbon graphite, with no barrier": [0, 0, 0, 0.027, 0.013, 0.014, 0.019], "still_changing_in_the_last_cycle": "175, 225 and 275 °C", "earlier_cycles_that_did_grow_where_the_last_doesn't,_if_ten_or_more": {"250 °C": 20, "275 °C": 10, "300 °C": 12}, "C left in broken ligands by its first dose": [6.4, 16, 20, 18, 7.1, 6.2, 3.5], "at_400_°C_where_the_cycles_give_no_growth": {"left_on_each_nm2": {"Si*": 16, "O*": 11}, "most_limiting_step": "OH* + H* → H2O*, in the dose and purge of SiH2Cl2. Its barrier on the bare face is 1.77 eV. Made ten times faster both ways, it raises the growth a few cycles later from 0.0002 to 0.00053, the most of 36 tried that pile up no residue. Over the last 20 of 200 more cycles the mean growth is 0.0022 with that haste, and 0.0002 without."}}, "RPBE": {"outcomes": {"50 to 650 °C": "no growth of NiSi2"}, "°C": [100, 150, 200, 250, 300, 350, 400], "Ni in a cycle": [0, 0, 0, 0, 0, 0, 0], "Si in a cycle": [0, 0, 0, 0, 0, 0, 0], "Ni from the precursor alone, with no sink for its carbon": [0, 0, 0, 0, 0, 0, 0], "Ni from the precursor alone, if its residues can form solids, and its carbon graphite, with no barrier": [0, 0, 0, 0, 0, 0, 0], "C left in broken ligands by its first dose": [0, 0, 0, 0, 0, 0, 0], "at_400_°C_where_the_cycles_give_no_growth": {"left_on_each_nm2": {"Si*": 1.5}, "most_limiting_step": "Ni(dmap)2* → Ni(CH3N(CH3)CH2C(CH3)O)(dmap)* + H*, in the dose and purge of Ni(dmap)2. Its barrier on the bare face is 0.69 eV. Made ten times faster both ways, it raises the growth a few cycles later from 5.8e-05 to 0.00056, the most of 28 tried that pile up no residue. Over the last 20 of 200 more cycles the mean growth is 0.00053 with that haste, and 5.7e-05 without."}}, "rev-vdW-DF2, if every adsorbate crowds every other": {"50 to 525 °C": "no growth of NiSi2, with solid SiO2 favoured", "550 to 650 °C": "self-limited growth, off the film's composition, with solid SiO2 favoured"}, "rev-vdW-DF2, if a metal atom can join or leave the film with one halogen, as at a kink": {"50 to 525 °C": "no growth of NiSi2, with solid SiO2 favoured", "550 to 650 °C": "unlimited growth, with solid SiO2 favoured"}}, "one_simulated_cycle": {"about": "Cycle 67 of rev-vdW-DF2's simulation at 400 °C, on each nm². Only the largest amounts are given.", "doses": [{"dose": "Ni(dmap)2", "gases_given_off_less_taken_up": {}, "left_after_its_purge": {"Si*": 16, "O*": 11}, "change_in_solids": {}}, {"dose": "SiH2Cl2", "gases_given_off_less_taken_up": {"SiH2Cl2(g)": -0.36, "SiCl2(g)": 0.35, "H2(g)": 0.35, "HCl(g)": 0.0099}, "left_after_its_purge": {"Si*": 16, "O*": 11}, "change_in_solids": {}}]}, "simulated_window_up_to_400_°C": {"rev-vdW-DF2": "none", "r²SCAN+rVV10": "none", "optB88-vdW": "none", "RPBE": "none", "agreement": "No functional has one.", "rev-vdW-DF2, if every adsorbate crowds every other": "none", "rev-vdW-DF2, if a metal atom can join or leave the film with one halogen, as at a kink": "none"}}